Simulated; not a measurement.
{"material": "amorphous Si₇₁Sr₁₉La₁₀ oxide", "nominal_atomic_percent": {"La": 3.62, "O": 63.77, "Si": 25.72, "Sr": 6.88}, "how_its_cells_were_made": "The learned potential PET-MAD-S 1.6 cooled 6 melts of about 101 atoms (starting temperature 3900 to 4200 K) at 86 to 93 K/ps, with its pressure corrected to DFT's, to 45% of their starting temperature, and then to 300 K in a few ps. VASP, in r²SCAN+rVV10 without spin, then relaxed each glass's atoms and volume at 0 K. Springs kept the hot anions from pairing. So fast a quench leaves more disorder than a real glass has, and the composition may really crystallise or unmix.", "cell": "Number 6 of 6. One cell's values scatter about the glass's.", "atoms_in_the_cell": {"La": 4, "O": 65, "Si": 26, "Sr": 7}, "structure": {"method": "A learned potential's quench, last relaxed in r²SCAN+rVV10 by our DFT code.", "cubic_cell_side_angstrom": 11.441, "positions_angstrom": {"La": [[8.06, 5.64, 8.3], [10.13, 5.54, 1.52], [6.35, 3.13, 10.84], [0.07, 0.65, 7.29]], "O": [[3.87, 6.35, 10.07], [0.97, 5.78, 2.43], [9.33, 1.54, 7.03], [7.52, 4.86, 0.95], [6.41, 6.97, 11.1], [10.39, 1.0, 1.01], [0.33, 6.28, 11.26], [2.07, 0.63, 6.12], [8.76, 10.21, 1.42], [10.11, 10.12, 7.23], [9.59, 3.31, 2.2], [9.01, 5.78, 3.76], [3.06, 1.16, 8.73], [6.78, 10.53, 10.62], [5.4, 9.25, 2.35], [11.28, 4.69, 9.23], [6.19, 6.76, 2.32], [5.71, 0.73, 8.87], [3.88, 7.15, 3.38], [10.91, 1.05, 4.54], [4.16, 10.46, 7.54], [1.23, 7.77, 4.18], [2.53, 5.49, 4.7], [10.55, 2.15, 9.14], [0.37, 9.69, 8.93], [8.47, 7.31, 1.28], [7.44, 10.16, 8.03], [8.2, 9.24, 5.58], [3.46, 1.25, 11.29], [10.62, 3.43, 11.42], [4.26, 6.77, 7.61], [4.1, 7.45, 0.86], [5.15, 5.95, 5.33], [2.85, 3.01, 2.02], [8.13, 3.34, 8.88], [11.43, 5.61, 4.91], [8.16, 2.21, 0.28], [1.62, 0.69, 3.03], [5.73, 4.84, 8.97], [0.66, 10.25, 4.85], [1.49, 2.87, 10.2], [0.07, 7.23, 8.75], [0.89, 3.08, 3.76], [2.14, 9.59, 10.89], [9.46, 5.44, 6.53], [9.83, 3.54, 4.74], [9.23, 8.21, 8.1], [0.36, 2.83, 6.33], [11.05, 10.53, 2.59], [5.1, 8.59, 5.82], [3.4, 2.08, 4.32], [9.4, 6.34, 10.21], [4.55, 1.45, 6.6], [8.3, 0.79, 9.34], [4.74, 8.79, 10.07], [4.11, 10.95, 4.93], [5.67, 2.45, 1.98], [4.56, 4.29, 0.55], [4.6, 4.53, 3.23], [3.02, 4.57, 8.35], [6.84, 7.05, 7.06], [1.04, 0.41, 10.12], [0.26, 8.24, 6.58], [2.6, 9.01, 6.12], [10.89, 10.1, 11.37]], "Si": [[2.17, 2.22, 3.26], [1.19, 6.15, 3.95], [1.16, 8.82, 5.38], [0.79, 10.27, 10.44], [8.96, 2.02, 8.49], [10.86, 8.66, 7.94], [11.36, 3.24, 9.99], [4.27, 5.45, 8.69], [4.05, 9.78, 6.03], [4.37, 0.62, 7.97], [7.15, 6.41, 1.04], [4.88, 7.77, 2.27], [2.35, 1.43, 10.2], [10.19, 10.85, 1.25], [10.97, 6.21, 9.9], [9.83, 5.18, 5.01], [9.61, 2.41, 0.88], [11.18, 2.66, 4.87], [8.58, 9.47, 7.08], [3.46, 0.95, 5.47], [7.05, 11.22, 9.23], [0.36, 11.37, 3.73], [4.46, 3.47, 1.93], [4.84, 7.43, 10.83], [5.4, 7.11, 6.47], [4.06, 5.73, 4.16]], "Sr": [[7.47, 3.63, 3.2], [2.75, 8.5, 8.79], [2.39, 5.31, 0.46], [8.49, 8.85, 10.81], [7.81, 8.89, 3.29], [4.55, 10.58, 0.35], [1.11, 4.97, 7.08]]}}, "density": {"method": "The volume that VASP's r²SCAN+rVV10 gave after the learned potential's quench.", "known_error": "It was 4% from the measured density (root mean square) in 45 oxide glasses and dense films.", "g_per_cm3": 3.26}, "thermal_conductivity": {"method": "Calculated by the harmonic theory of Allen and Feldman, in r²SCAN+rVV10 without spin, by our plane-wave PAW DFT code. That relaxed the cell's atoms again at its volume, to 0.003 eV/Å, and found its force constants by perturbation theory, at 500 eV and Γ. They were interpolated to 4×4×4 wavevectors, with the long-ranged forces of the Born charges. A mode's diffusivity sums its couplings to the others by the heat flux, and we gave that sum's delta function a Gaussian's standard deviation of 1.3 meV, which is four spacings of the lower half of the modes. The modes have Bose–Einstein statistics, and the structure is frozen at every temperature. Anharmonicity, the long free paths of sound waves, any electrons' heat and a film's interfaces are left out.", "known_error": "It usually reads low, and it failed its check on films. For about 55 bulk oxide glasses at room temperature, it gave a median 0.8 of the measured value, and 0.65 to 1.1 for eight in ten. About a quarter of those were measured as diffusivities, which we multiplied by our own heat capacities. For 19 oxide and nitride films the median was 0.8 too, but that range was 0.5 to 1.6, and it predicted the changes between one laboratory's films no better than assuming none. In–Zn and In–Ga–Zn oxides read 0.45 to 0.75, and no oxide of Hf or Zr could be checked. Other temperatures are nearly unchecked, and the cold values can be much lower still, as Si₃N₄'s was at 100 K.", "at_300_k_w_per_m_k": 0.63, "along_x_y_and_z_at_300_k_w_per_m_k": [0.658, 0.614, 0.617], "by_temperature_w_per_m_k": {"100 K": 0.346, "150 K": 0.455, "200 K": 0.532, "250 K": 0.587, "300 K": 0.63, "400 K": 0.689, "500 K": 0.726, "600 K": 0.751}}, "dielectric_response": {"method": "Perturbation theory in r²SCAN+rVV10 by our DFT code, on a shifted 2×2×2 mesh, with the ions' part from the harmonic modes at Γ. One soft mode can dominate that part in a cell.", "known_error": "These weren't themselves checked against measurements. In 356 oxide cells both constants were a median 2% above those of a method in VASP, whose static constant erred by about 25% against measured oxides. That one was 1.6 to 1.8 times too high for five of nine films with much La or Zr, and only 0.4 to 0.6 of the four highest measured constants, those of Nb₂O₅, SrTa₂O₆, LaLuO₃ and a bismuth borate.", "electronic_dielectric_constant": 2.57, "static_dielectric_constant": 8.35, "mean_born_charges_e": {"La": 3.83, "O": -1.75, "Si": 3.14, "Sr": 2.44}}, "run_times": ["r²SCAN+rVV10 relaxation, perturbation theory with a field and Allen–Feldman sums in our DFT code (102 atoms): 593 s on 16 vCPUs (AMD EPYC)."]}